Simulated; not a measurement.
{"formula": "WS2", "space_group": "P6_3/mmc", "property": "point defect", "of": {"defect": "Sb on S's site"}, "method": {"name": "HSE06 supercell at one k-point, with the atoms relaxed from where r²SCAN+rVV10 left them after a search in PBEsol, and corrected for its size, with r²SCAN+rVV10's changes of energy in a larger supercell of 114 atoms", "program": "VASP 6.6.1, with our DFT code for the band gap and the permittivities, and pydefect 0.10.1 for the correction", "known_error": "This sort of defect wasn't checked systematically, but donors' levels deeper than 0.1 eV were 0.3 eV from measured ones on average, and anion vacancies' 0.5 eV; those tests had no larger supercell and no relaxation in the hybrid. This method failed a later check on impurities of many sorts, though it would have passed without the cases in Ge. It missed 11 of 52 measured levels, and we allowed at most a fifth. With each missed one put at a band edge, it was off by 17% of the gap on average, and a guess of mid-gap by 24%. That leaves out 54 more, which it hadn't settled or hadn't been run for. Of the 33 in hosts other than Ge it missed 2, and was off by 9%, against that guess's 24%."}, "notes": ["Charges from +1 to −1 were calculated, in a supercell of 54 atoms whose images lie 9.5 Å apart. There, at one mean-value k-point, away from Γ, VASP relaxed ten defect structures with PBEsol, and then, with r²SCAN+rVV10, the best at each charge that the defect held. A relaxation stops, often at its first step in the second functional, once it is predicted to gain under 4 meV more in the first or 8 meV in the second, and that gain is counted. One that runs out of steps may have up to 50 meV left. The size correction (after Kumagai and Oba) uses a static permittivity of 5.4 to 13.3 by axis.", "Only the nearest neighbours are listed, so longer bonds may be left out.", "The remaining notes are on the crystal's structure and ground state.", "The gap in r²SCAN+rVV10 is typically 20 to 30% too narrow, by our tests."], "caution": "Some of these results are doubtful; see the notes after them.", "values": {"host_band_gap_eV": 1.59, "stable_charges": [0, -1], "transition_levels": [{"charges": "0/-1", "above_valence_band_eV": null, "below_conduction_band_eV": null}]}, "structure": {"cell": {"a": 3.17, "c": 12.492}, "sites": [["W", "2c", "1/3", "2/3", 0.25], ["S", "4f", "1/3", "2/3", 0.6249]], "relaxed_in": "r²SCAN+rVV10", "starting_structure": "a measured one from the Crystallography Open Database"}, "ground_state": {"method": "r²SCAN+rVV10", "program": "our DFT code", "energy_above_hull_meV_per_atom": 0, "magnetic_order": "none"}, "notes_on_the_results": {"notes": ["VASP then relaxed the perfect cell and three of the defect's structures in HSE06, on the same lattice but without dispersion forces. The perfect cell's atoms moved by up to 0.02 Å, which gained 0.13 eV, and the defect's structures were given the same moves beforehand. The valence-band top is the perfect cell's highest level, moved by r²SCAN's step from its k-point to the true top. The gap of 1.59 eV is HSE06's by our DFT code on r²SCAN's structure, plus the 0.01 eV by which relaxing widened it at the cell's k-point. These values leave out spin–orbit coupling, which narrows the ground state's gap by 0.05 eV.", "A carrier is widely spread in the hybrid. In so small a cell its exchange with itself and the size correction then make its level too deep, so that isn't settled. In our tests such acceptors came out 0.15 to 0.35 eV deeper than measured.", "With r²SCAN+rVV10, VASP also relaxed the states that are stable or nearly so in a larger supercell, of 114 atoms whose images lie 13.8 Å apart, and corrected them likewise. That changed their energies by −0.01 eV at 0 and −0.04 eV at −1. HSE06 wasn't run in that cell, and its energies at those charges are given the same changes.", "As the Fermi level rises through the gap, the defect's charge goes from 0 to −1. (0/−1) isn't settled, and came out 0.14 eV above the valence-band top and 1.44 eV below the conduction-band bottom. No positive state was found to be stable in the gap (though the crossing (+1/0) lies only 0.12 eV inside the valence band).", "Counting from the valence-band top, the study from r²SCAN+rVV10's energies, in HSE06's gap of 1.58 eV on r²SCAN's structure, has (0/−1) shallow, about 0.094 eV from the valence-band top by a hydrogen-like model.", "At a charge of −1, it has 3 W at 2.69 Å and 6 S at 3.21 Å, where S had 3 W at 2.40 Å and 6 S at 3.17 Å, and lies 0.3 Å off the site. At a charge of 0, with one unpaired electron, it has 3 W at 2.68 to 2.71 Å and 6 S at 3.21 Å, where S had 3 W at 2.40 Å and 6 S at 3.17 Å, and lies 0.4 Å off the site.", "The defect's own relaxation in HSE06 gained 0.01 eV at +1, 0.01 eV at 0 and 0.01 eV at −1. At a charge of 0 a carrier has a wide orbital, which in so small a cell gains up to 0.13 eV too much by exchange with itself, so it may be bound that much less.", "The functionals r²SCAN+rVV10 and HSE06 agree that this defect can turn negative (an acceptor level), and that it is stable at a charge of 0 and −1. A level counts here however deep it is, and needn't dope the crystal. No level has a value in two of them. These results aren't independent: the hybrid starts from r²SCAN+rVV10's structures and spins and tries no other charge, and r²SCAN+rVV10 takes HSE06's band edges. The defect wasn't calculated in DD-RSH-CAM.", "Across a series of dopants on S's site in this crystal, r²SCAN+rVV10 and HSE06 agree on the trend of the levels that both give as values. Among 6 dopants, 13 pairs of those levels have the same charges and lie at least 5% of the gap apart in some functional, and both put 13 of these pairs in the same order. That leaves out any level that one of them doesn't settle, on which they may agree less. On whether a dopant can turn positive, negative, both or neither anywhere in the gap, they agree for 9 of the 9 whose stable charges both give. DD-RSH-CAM has too few of those levels to be compared."]}, "run_times": {"this_property": ["Our DFT code, r²SCAN single point, 2 runs (6 atoms): 5 s (98 k-points) and 5 s (432 k-points) on 4 vCPUs (AMD EPYC).", "Our DFT code, r²SCAN single point with band energies, 4 runs (6 atoms): from 4 s (98 k-points, bands at 7 k-points) to 5 s (98 k-points, bands at 21 k-points) on 4 vCPUs (AMD EPYC), summing to 18 s.", "Our DFT code, HSE06 single point with band energies (6 atoms, 243 k-points, bands at 4 k-points): 33 s on 16 vCPUs (AMD EPYC).", "Our DFT code, r²SCAN DFPT Γ-point phonons, permittivity and Born charges with their ground state (6 atoms, 243 k-points, further k-points of its own for the field's response): 18 s on 16 vCPUs (AMD EPYC).", "pydefect, finite-size charge corrections, 15 runs: 2 to 3 s each on 4 vCPUs, summing to 35 s.", "Its runs, timed or not, include those on the perfect crystal, and the semilocal search for the defect's structures."]}}